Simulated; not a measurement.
{"formula": "Cs2Al2Si3O10", "space_group": "Fdd2", "property": "elastic stiffness", "method": {"name": "r²SCAN, from the stresses under strains of about 1% with the atoms relaxed, at 0 K", "program": "dft", "known_error": "In our tests of r²SCAN on semiconductors and insulators without moments, the bulk modulus was typically 6% from the measured one (167 crystals), and the shear modulus 4%, mostly too high (57)."}, "notes": ["The constants are the independent ones, in Voigt's notation, with x along a and y in the plane of a and b.", "The first three moduli are a polycrystal's, as Hill's means of Reuss's and Voigt's bounds, and they give the sound speeds and the Debye temperature. The hydrostatic bulk modulus is a single crystal's, in the limit of zero pressure. The minimum conductivity is Cahill's estimate of what vibrations alone would carry in the same solid fully disordered, at high temperature, and isn't the crystal's.", "An elastically stable crystal can still have unstable vibrations.", "The remaining notes are on the crystal's structure and ground state.", "The gap in r²SCAN is typically 20 to 30% too narrow, by our tests."], "structure": {"cell": {"a": 17.916, "b": 19.001, "c": 6.565}, "sites": [["Cs", "16b", 0.0447, 0.1932, 0], ["Al", "16b", 0.0442, 0.0892, 0.494], ["Si", "8a", 0, 0, 0.8777], ["Si", "16b", 0.0965, 0.4608, 0.7532], ["O", "16b", 0.0455, 0.0564, 0.7432], ["O", "16b", 0.0471, 0.4132, 0.9041], ["O", "16b", 0.0595, 0.4579, 0.5229], ["O", "16b", 0.0702, 0.1781, 0.4876], ["O", "16b", 0.1027, 0.0414, 0.3305]], "relaxed_in": "r²SCAN", "starting_structure": "a calculated one from the Materials Project"}, "values": {"bulk_modulus_GPa": 31.1, "shear_modulus_GPa": 23.6, "young_modulus_GPa": 56.6, "poisson_ratio": 0.2, "elastically_stable": true, "elastic_constants_GPa": {"C11": 46.1, "C12": 23.5, "C13": 10.9, "C22": 51.3, "C23": 12.0, "C33": 96.0, "C44": 20.9, "C55": 18.3, "C66": 41.5}, "density_g_per_cm3": 3.35, "hydrostatic_bulk_modulus_GPa": 30.5, "bulk_modulus_bounds_GPa": [30.5, 31.8], "shear_modulus_bounds_GPa": [21.3, 25.9], "universal_anisotropy_index": 1.1, "bulk_over_shear_modulus": 1.32, "young_moduli_along_x_y_z_GPa": [35.0, 38.9, 92.4], "linear_compressibilities_along_x_y_z_per_TPa": [14.2, 11.3, 7.4], "longitudinal_sound_speed_km_per_s": 4.32, "transverse_sound_speed_km_per_s": 2.65, "mean_sound_speed_km_per_s": 2.93, "debye_temperature_K": 343, "minimum_lattice_thermal_conductivity_W_per_m_K": 0.83}, "ground_state": {"method": "r²SCAN", "program": "dft", "energy_above_hull_meV_per_atom": 13, "magnetic_order": "none"}, "run_times": {"this_property": ["r²SCAN relaxation in a fixed cell for the elastic constants, 7 runs (34 atoms, 45 k-points): from 15 s (1 step) to 44 s (5 steps) on 16 vCPUs (AMD EPYC), summing to 4.4 min."]}}